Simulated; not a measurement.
{"formula": "SrMnGaP", "space_group": "P4/nmm", "property": "magnetic moments under pressure", "method": {"name": "r²SCAN+rVV10, from cells of slightly less and more volume with the shape and atoms relaxed, at 0 K", "program": "dft", "known_error": "In our tests of r²SCAN on three strongly magnetic metals, the net moment's fall with pressure was within 12% of the measured one in two of them, but three times too small in YFe₂, and in 29 crystals whose d ln m/d ln V was 1 or more, another meta-GGA found no magnetic order in half, and typically differed by a factor of two in the rest."}, "notes": ["The remaining notes are on the crystal's structure and ground state.", "r²SCAN+rVV10 can give a metal moments that are too large, or that the real one lacks, and can choose the wrong order."], "values": {"log_moment_slope_with_log_volume": 0.56, "hydrostatic_bulk_modulus_GPa": 50.8}, "structure": {"origin_choice": 2, "cell": {"a": 3.901, "c": 11.581}, "sites": [["Sr", "2c", 0.25, 0.25, 0.2569], ["Mn", "2a", 0.75, 0.25, 0], ["Ga", "2b", 0.75, 0.25, 0.5], ["P", "2c", 0.25, 0.25, 0.8762]], "relaxed_in": "r²SCAN+rVV10", "starting_structure": "a calculated one from the Alexandria database"}, "ground_state": {"method": "r²SCAN+rVV10", "program": "dft", "energy_above_hull_meV_per_atom": 124, "magnetic_order": "antiferromagnetic"}, "notes_on_the_results": {"notes": ["With 2% less and more volume (steps of 0.02 in ln V), and the shape and atoms relaxed, in the same magnetic order, the pressure changes by +1.06 and −0.97 GPa, which is a bulk modulus of 50.8 GPa. Each 1% of volume changes a by 0.33% and c by 0.34%.", "The integral of the spin density's size, which is 1.02 μB per atom, changes by −1.18% when squeezed and by +1.07% when stretched, so d ln m/d ln V is 0.56."]}, "run_times": {"this_property": ["r²SCAN+rVV10 relaxation in a fixed cell, 5 runs (8 atoms, 486 k-points, spin-polarised): from 20 s (1 step) to 83 s (4 steps) on 16 vCPUs (Intel Xeon), summing to 3.9 min."]}}